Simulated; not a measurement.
{"formula": "CuAlS2", "space_group": "I-42d", "property": "barrier to an ion's migration", "of": {"ion": "Cu", "charge": 1, "mechanism": "vacancy", "path": "the easiest"}, "method": {"name": "r²SCAN in a supercell, on paths from nudged elastic bands in the learned potential PET-MAD", "program": "The DFT code, with UPET 0.3.1 and ASE 3.30 for the paths"}, "notes": ["The barrier is the least energy, above the lowest form of one isolated vacancy, at which the hops that were found join into an endless path. The energy to make the vacancy, its binding to other defects, and zero-point motion are left out.", "The supercell has 64 atoms and repeats every 10.6 Å, with the crystal's lattice held. The vacancy is made by removing Cu⁺, against a uniform background charge, so no polaron goes with it.", "The potential's own values, the neighbours at the saddle and the size corrections come from structures that the learned potential PET-MAD relaxed and DFT didn't. The potential was trained on r²SCAN, and has no notion of charge.", "Each energy has its own size correction, for the strain between the defect and its periodic copies, which the potential finds in a cell of 320 atoms.", "The search follows a limited number of forms and hops, and can miss a lower path.", "Fixed settings of the search for hops, unless a run says otherwise: BFGS relaxes the defect's forms to 0.015 eV/Å or for 150 steps, whichever comes first. A band starts with 5 to 9 images between its ends, and has springs of 1 eV/Å² and the improved tangent. FIRE moves it to 0.3 eV/Å or for 25 steps, and then, with its top image climbing and looser limits for the others, to 0.04 eV/Å or for 80 steps. A band that passes a resting place is split there. A top image that hasn't settled is then moved on its own, by BFGS. A hop is given up if its ends relax to other places, if over 0.12 eV/Å is left on its top image, or if an atom jumps over 2.2 Å between images. In a larger cell BFGS relaxes each form and saddle to 0.01 eV/Å or for 110 steps, with a saddle kept from moving along its band. Any band still running 120 minutes into the search is stopped, and so is any relaxation at 180 minutes.", "Fixed settings of DFT's correction of a hop: it takes up to 10 quasi-Newton steps, which start from the potential's force constants and move no atom over 0.2 Å. They end once the next is predicted to change the energy by under 0.02 eV, or 0.06 after the last that is allowed, and that change is added. A saddle whose first forces reach 0.15 eV/Å (rms) is also tested by a step off it, if any step is left.", "The remaining notes are on the crystal's structure and ground state.", "r²SCAN puts Cu's and Ag's filled d levels too high, so such a compound's gap is typically 0.6 to 1.1 eV too narrow, and can close."], "caution": "Some of these results are doubtful; see the notes after them.", "values": {"barrier_eV": 0.93, "path_crosses_the_crystal": "in all three directions", "hops_calculated_in_DFT": [{"between": "two Cu sites", "length_Å": 3.72, "direction": "along ⟨201⟩", "saddle_above_the_lowest_form_eV": 0.93}], "neighbours_of_the_moving_ion": {"at_the_limiting_saddle": "2 S at 2.22 to 2.50 Å, 3 more S at 2.61 to 2.68 Å and 2 Al at 2.78 to 2.84 Å", "nearest_other_atom_there": "S at 3.37 Å", "nearest_S_there_had_they_not_moved": "2.02 to 2.65 Å", "nearest_S_when_it_is_on_its_lattice_site": "4 at 2.31 Å"}, "size_correction_in_the_barrier_eV": -0.02, "by_the_learned_potential_alone": {"barrier_eV": 0.91, "energies_along_the_limiting_hop_without_size_correction_eV": [0.0, 0.17, 0.45, 0.79, 0.93, 0.76, 0.43, 0.17, 0.0], "limiting_hop_bows_by_Å": 0.7}}, "structure": {"cell": {"a": 5.294, "c": 10.478}, "sites": [["Cu", "4a", 0, 0, 0], ["Al", "4b", 0, 0, 0.5], ["S", "8d", 0.2568, 0.25, 0.125]], "relaxed_in": "r²SCAN", "starting_structure": "a measured one from the Crystallography Open Database"}, "ground_state": {"method": "r²SCAN", "program": "dft", "energy_above_hull_meV_per_atom": 0, "magnetic_order": "none"}, "notes_on_the_results": {"notes": ["For the vacancy and the saddle, DFT's energy is that of a structure which the potential relaxed and DFT didn't, since DFT's forces on it were already small.", "On the potential's vacancy and saddle, r²SCAN found forces of 0.03 eV/Å (rms), so small that the energy to be gained by relaxing was only estimated.", "In the supercell the potential has 0.93 eV for the saddle that limits its own easiest path, and on the same structures, with no atom moved, a second potential, PET-OMat, has 0.89 eV."]}, "run_times": {"this_property": ["The learned potential PET-MAD, relaxations and nudged elastic bands for a vacancy's hops (63 atoms, at least 2 paths, minima and saddles relaxed again with 319 atoms): 99 s on 16 vCPUs (Intel Xeon).", "The learned potential PET-MAD, finite-difference Hessian to precondition DFT's steps, 2 runs (63 atoms): 35 to 36 s each on 4 vCPUs (Intel Xeon).", "r²SCAN single point, 2 runs (63 atoms, 1 k-point, charged cell): 21 to 24 s each on 4 vCPUs (AMD EPYC).", "Together these used 34 vCPU-minutes."]}}